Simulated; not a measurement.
{"formula": "EuPdSn", "space_group": "Pnma", "property": "Mössbauer parameters", "of": {"nucleus": "151Eu"}, "method": {"name": "r²SCAN", "program": "dft", "known_error": "In our tests its isomer shifts missed 26 measured ones by 1.3 mm/s on average, of a range of 14."}, "notes": ["The parameters are for atoms at rest. Velocities are for the γ ray of 21.54 keV. The coupling is eQVzz, for the ground level's tabulated quadrupole moment Q of +903 mb (Stone, IAEA, INDC(NDS)-0833, 2021).", "The isomer shift is against EuF₃, from the density at the nucleus by a straight line that is fitted to the measured shifts of 26 sites. It spreads the shifts of Eu(II) about half as widely again as they are measured. For Eu(III) it has held only in oxides and a fluoride. Beside Cl and Br, r²SCAN left that ion partly divalent, and its shift 4 mm/s too low. We haven't compared this nucleus's calculated couplings with measured ones.", "Spin–orbit coupling is left out, which can move the gradients at and beside Eu and Sn. In our tests it moved some heavy elements' by next to nothing, and Bi's in Bi₂Se₃ by over half.", "The gradients are those of the magnetic state, whose order, uneven filling of the orbitals or slight distortion can give a site a gradient or an asymmetry that the structure's symmetry forbids.", "In a metal, Eu that is really trivalent or of intermediate valence can come out too nearly divalent, with a shift that is several mm/s too low.", "The remaining notes are on the crystal's structure and ground state.", "r²SCAN puts Eu's filled 4f levels too high, which narrows the gap of a compound of divalent Eu or closes it, and its volume can be 5% too small.", "r²SCAN can choose the wrong magnetic order in a metal."], "caution": "The crystal's structure or ground state is in some doubt; see the notes after the results.", "structure": {"cell": {"a": 7.544, "b": 4.735, "c": 7.957}, "sites": [["Eu", "4c", 0.0214, 0.25, 0.188], ["Pd", "4c", 0.2976, 0.25, 0.9017], ["Sn", "4c", 0.17, 0.25, 0.5787]], "relaxed_in": "r²SCAN", "starting_structure": "a calculated one from the Materials Project"}, "values": {"sites": {"Eu": {"isomer_shift_mm_per_s": -7.8, "quadrupole_coupling_mm_per_s": 7.53, "Vzz_1e21_V_per_m2": 5.99, "asymmetry": 0.29, "Vzz_axis": "along c"}}}, "ground_state": {"method": "r²SCAN", "program": "dft", "energy_above_hull_meV_per_atom": 0, "magnetic_order": "antiferromagnetic"}, "notes_on_the_results": {"notes": ["No hyperfine field is given, since in our tests at Eu and Gd its contact part was 3 to 8 times the whole measured field.", "The remaining notes are on the crystal's structure and ground state.", "Learned potentials relaxed some other structures of this formula and put them higher, and DFT didn't calculate them, so one may still be lower.", "Spin–orbit coupling takes the ground state's density of states at the Fermi level from 0.66 to 1.00 per eV per atom. So large a change may come from a sharp peak, and is then unreliable."]}, "run_times": {"this_property": ["r²SCAN single point with electric field gradients, 2 runs (24 atoms, spin-polarised): 1.8 min (160 k-points) and 4.8 min (320 k-points) on 16 vCPUs (AMD EPYC)."]}}